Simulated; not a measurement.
{"formula": "Ca2AgAl", "space_group": "P4/mmm", "property": "relaxed structure and formation energy", "method": {"name": "r²SCAN", "program": "dft", "known_error": "On alloys and other crystals with few anions or none in our tests, it missed measured formation enthalpies by 0.05 eV per atom and volumes by 1.5% on average. Its competing phases and elements may have used any of our builds. Put on one zero, their energies agreed within 0.13 meV per atom in nine of ten, but about one magnetic run in fifty ended in another state."}, "notes": ["The hull is built from a list of measured and predicted phases of these elements, in the same method. Most of those were relaxed by a learned potential and then loosely by DFT, which in a few left the potential's cell as it was.", "In our tests the cohesive energies of 22 transition metals missed by 0.4 eV per atom on average, and a compound carries its elements' errors in proportion.", "The states at the Fermi level are averaged over about 0.1 eV.", "The formation energy is relative to fcc Ca, fcc Ag and fcc Al.", "Our list of phases has no other structure of this formula, so none was compared."], "structure": {"cell": {"a": 5.296, "c": 3.629}, "sites": [["Ca", "2e", 0, 0.5, 0.5], ["Ag", "1a", 0, 0, 0], ["Al", "1c", 0.5, 0.5, 0]], "relaxed_in": "r²SCAN", "before_relaxation": {"source": "a calculated one from the Alexandria database", "space_group": "Pmm2", "cell": {"a": 3.52, "b": 5.404, "c": 5.41}, "sites": [["Ca", "1a", 0, 0, 0], ["Ca", "1b", 0, 0.5, 0.4863], ["Ag", "1c", 0.5, 0, 0.5067], ["Al", "1d", 0.5, 0.5, 0.9832]]}}, "values": {"formation_energy_eV_per_atom": -0.228, "energy_above_hull_meV_per_atom": 76, "cohesive_energy_eV_per_atom": 2.88, "band_gap_eV": 0.0, "states_at_fermi_level_per_eV_per_atom": 0.61, "unenhanced_sommerfeld_coefficient_mJ_per_K2_per_mol_of_atoms": 1.45, "density_g_per_cm3": 3.51, "volume_Å3_per_atom": 25.44, "magnetic_order": "none", "dimensions_of_bonding": 3, "is_polar": false, "nearest_neighbours_Å": {"Ca–Ag": 3.21, "Ca–Al": 3.21}, "neighbours": {"Ca": "4 Ag at 3.21 Å, 4 Al at 3.21 Å and 6 Ca (2 at 3.63 and 4 at 3.74 Å)", "Ag": "8 Ca at 3.21 Å and 2 Ag at 3.63 Å", "Al": "8 Ca at 3.21 Å"}, "shortest_distances_of_other_pairs_Å": {"Al–Al": 3.63, "Ag–Al": 3.74}, "lowest_mixture_of_other_formulas": [{"formula": "Ca5Ag3", "space_group": "I4/mcm", "share_of_atoms": 0.571, "formation_energy_eV_per_atom": -0.257, "structure_is_from": "the Materials Project"}, {"formula": "CaAl2", "space_group": "Fd-3m", "share_of_atoms": 0.214, "formation_energy_eV_per_atom": -0.363, "structure_is_from": "the Materials Project"}, {"formula": "Ca2AgAl3", "space_group": "P6_3/mmc", "share_of_atoms": 0.214, "formation_energy_eV_per_atom": -0.367, "structure_is_from": "Alexandria"}], "energy_above_that_mixture_meV_per_atom": 76}, "notes_on_the_results": {"notes": ["DFT reaches this structure both by itself and after a learned potential has taken the relaxation's first steps. No distortion of lower symmetry was looked for, except any that an order of spins or orbitals brings, so the crystal may be unstable against one.", "The crystal's relaxation began in space group Pmm2 with 4 atoms in the primitive cell, and ended within 0.03 Å of the higher symmetry of space group P4/mmm.", "No lower state came from starting with parallel or opposed spins."]}, "run_times": {"relaxation_and_ground_state": ["The learned potential PET-MAD, first guess at the structure, which DFT may not use (4 atoms): 8 s on 4 vCPUs (AMD EPYC).", "r²SCAN single point, 11 runs: from 5 s (4 atoms, 320 k-points, light settings) to 17 s (8 atoms, 160 k-points, spin-polarised, light settings) on 4 vCPUs (Intel Xeon), summing to 1.9 min.", "r²SCAN relaxation, 3 runs (4 atoms): from 12 s (144 k-points, 3 steps) to 25 s (350 k-points, 8 steps) on 4 vCPUs (Intel Xeon), summing to 60 s.", "r²SCAN relaxation (4 atoms, 2,106 k-points, 4 steps): 13 s on 16 vCPUs (Intel Xeon).", "r²SCAN single point with band energies (4 atoms, 432 k-points, bands at 213 k-points): 15 s on 4 vCPUs (Intel Xeon).", "Together these used 17 vCPU-minutes."]}}